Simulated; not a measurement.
{"material": "amorphous Sb₁₇Ge₁₃Te₅₉Se₁₁", "family": "selector and phase-change alloys", "design": {"base": "Te", "second": "Se", "second_percent": 11, "third": "Ge", "third_percent": 13, "fourth": "Sb", "fourth_percent": 17}, "nominal_atomic_percent": {"Ge": 13.0, "Sb": 17.0, "Se": 11.0, "Te": 59.0}, "method": "One cell of this glass, which learned potentials quenched from the melt and DFT then relaxed. One cell's values scatter about the glass's. The melts were cooled under a load, which was chosen to bring six trial glasses near their measured densities. So fast a quench leaves more disorder than a real glass has, and the composition may really crystallise or unmix. VASP then calculated the cells in r²SCAN+rVV10 at one k-point, without spin. A learned potential proposes how the ions follow a strain or a field, and directions in which it slides are pinned. That can leave one cell's modulus a fifth too high. The moduli are Voigt's averages, an upper bound. Neighbours are counted within 0.4 Å of the sum of their covalent radii but not across four-membered rings, and their means are over the atoms. The mean bond length averages each kind of bond's median. The formation energy is from the elements' crystals and molecules, with no correction. The electrons' responses are plain r²SCAN's. The spectrum is of independent electrons on a finer mesh, with the empty bands raised by HSE06's shift. Tauc's line is fitted where α is 100,000 to 400,000 per cm. The index is at 1550 nm, from that spectrum alone. The index leaves out the defects' absorption, below the Tauc gap or under 0.25 eV in r²SCAN. A nearly gapless cell's index can be a fifth from the others'.", "check_against_measurements": {"summary": "Against measurements on chalcogenide films and glasses, this method's mean error, and its root-mean-square error in a change, were: density 3% low and 4% (32 cases, and 1 with no value); Young's modulus 14% low and 20% (32 cases); index 7% high and 11% (18 cases); dielectric constant κ 4% high and 24% (8 cases, and 2 with no value); Tauc gap 22% low and 29% (27 cases). Over amorphous materials of all sorts, they were 1% high and 2% for 50 bond lengths, and 1% high and 13% for 53 coordination numbers. Between like materials the Tauc gap did no better than predicting no change. There were too few cases to judge dielectric constant κ. No formation energy or thermal conductivity was compared.", "properties": {"density": {"bar": "met", "least_change_taken_as_resolved": "10%"}, "Young's modulus": {"bar": "missed, with an error in a change of 20%, against a bar of 13% and 44% for predicting no change", "least_change_taken_as_resolved": "22%"}, "refractive index": {"bar": "missed, with an error in a change of 11%, against a bar of 3.5% and 22% for predicting no change", "least_change_taken_as_resolved": "13%"}, "mean bond length": {"bar": "missed, with an error in a change of 2.7% among films, against a bar of 2% and 22% for predicting no change", "least_change_taken_as_resolved": "4%"}, "mean coordination number": {"bar": "missed, with an error in a change of 13% (15% among films), against a bar of 10% and 69% for predicting no change", "least_change_taken_as_resolved": "17%"}}, "failed": {"Tauc gap, between like materials": "an error in a change of 29%, against a bar of 9% and 24% for predicting no change"}}, "atoms_in_the_cell": {"Ge": 13, "Sb": 16, "Se": 11, "Te": 58}, "density_g_per_cm3": 5.497, "youngs_modulus_gpa": 20.817, "mean_coordination": 2.592, "mean_bond_length_angstrom": 2.748, "formation_energy_ev_per_atom": 0.004, "refractive_index": 4.502, "tauc_gap_ev": 0.665, "bulk_modulus_gpa": 17.432, "shear_modulus_gpa": 8.001, "hse06_gap_between_levels_at_gamma_ev": 0.681, "failures": ["It gave no response to a field. Its ε∞ was very uneven or far too large, as a level in the gap can make it, and is left out."], "structure_from_the_learned_potential": {"cubic_cell_side_angstrom": 14.839, "positions_angstrom": {"Ge": [[12.13, 5.858, 11.477], [14.657, 9.275, 5.902], [10.125, 14.763, 13.92], [12.268, 3.217, 4.716], [5.392, 14.255, 3.29], [1.225, 11.862, 3.777], [13.247, 13.859, 0.13], [11.236, 1.204, 2.629], [14.521, 10.519, 13.938], [14.572, 8.077, 9.63], [8.822, 9.727, 9.057], [13.208, 2.121, 11.748], [14.077, 7.704, 1.112]], "Sb": [[4.608, 4.034, 4.423], [5.261, 10.774, 10.534], [1.024, 14.273, 7.282], [13.567, 5.72, 7.156], [5.392, 2.796, 7.801], [4.282, 1.993, 12.478], [1.097, 14.457, 12.041], [9.988, 4.019, 13.834], [6.577, 12.044, 0.364], [3.219, 6.663, 11.863], [9.319, 3.809, 7.964], [12.661, 13.009, 5.467], [2.663, 1.401, 1.173], [9.671, 11.072, 12.306], [6.93, 5.315, 11.342], [5.502, 10.814, 4.188]], "Se": [[13.607, 14.809, 10.488], [12.873, 2.911, 2.404], [11.863, 13.145, 13.174], [9.868, 7.767, 8.252], [0.168, 6.633, 13.995], [9.888, 6.13, 12.19], [3.445, 14.709, 13.864], [13.196, 8.854, 7.763], [10.929, 1.251, 4.995], [12.76, 8.121, 11.189], [4.435, 4.624, 10.747]], "Te": [[10.457, 11.669, 9.503], [4.029, 8.312, 9.652], [13.301, 4.738, 13.546], [14.161, 1.51, 8.275], [7.59, 2.848, 10.107], [11.68, 13.53, 2.187], [8.095, 13.407, 12.807], [10.311, 6.155, 1.385], [8.868, 4.28, 2.8], [3.668, 8.702, 5.094], [7.683, 9.182, 11.373], [7.96, 0.171, 7.282], [8.901, 10.4, 0.474], [7.164, 3.974, 13.903], [10.45, 0.873, 8.227], [14.294, 1.278, 14.218], [1.444, 8.683, 2.105], [4.804, 14.148, 5.859], [1.963, 10.723, 6.382], [9.967, 11.992, 6.054], [6.933, 10.628, 7.408], [12.43, 9.506, 0.229], [3.87, 5.501, 1.035], [7.579, 8.107, 1.574], [3.341, 1.616, 6.002], [5.387, 1.671, 1.979], [14.015, 11.367, 11.539], [7.65, 13.027, 3.129], [4.877, 14.687, 9.822], [5.257, 7.245, 13.663], [13.918, 12.315, 7.913], [1.019, 5.958, 9.071], [13.328, 10.617, 4.07], [0.497, 14.426, 4.466], [7.27, 13.173, 9.406], [12.8, 6.557, 3.067], [12.097, 4.224, 9.43], [4.539, 11.281, 13.123], [2.129, 1.869, 10.638], [7.701, 6.378, 8.034], [9.118, 1.887, 1.264], [7.429, 2.898, 5.793], [0.538, 12.491, 0.548], [7.437, 8.846, 5.21], [5.318, 6.641, 3.337], [10.045, 9.73, 4.493], [10.472, 1.759, 11.97], [2.895, 12.696, 9.858], [2.475, 3.542, 14.089], [0.435, 6.971, 4.825], [4.109, 5.197, 6.975], [14.617, 3.3, 5.912], [10.962, 5.307, 5.571], [5.236, 9.734, 1.594], [1.4, 9.882, 10.566], [3.576, 12.729, 2.23], [2.139, 4.129, 2.996], [1.911, 9.146, 14.197]]}}, "structure_relaxed_by_dft": {"cubic_cell_side_angstrom": 14.995, "positions_angstrom": {"Ge": [[12.338, 5.894, 11.489], [14.738, 9.454, 5.913], [10.212, 14.847, 14.015], [12.289, 3.226, 4.735], [5.494, 14.467, 3.357], [1.073, 11.897, 3.684], [13.421, 14.048, 14.838], [11.327, 1.199, 2.508], [14.674, 10.582, 13.998], [14.689, 8.276, 9.594], [8.732, 9.648, 9.283], [13.452, 2.206, 12.075], [14.298, 7.767, 1.209]], "Sb": [[4.497, 4.077, 4.618], [5.339, 10.995, 10.896], [0.841, 14.347, 7.205], [13.469, 5.668, 7.384], [5.09, 2.823, 8.127], [4.586, 2.253, 12.715], [1.689, 14.428, 11.761], [10.194, 4.086, 13.957], [6.326, 12.059, 0.546], [3.268, 6.951, 11.929], [9.036, 3.843, 8.011], [12.626, 13.214, 5.21], [2.892, 1.236, 1.06], [9.758, 10.992, 12.636], [7.008, 5.412, 11.446], [5.385, 10.83, 4.247]], "Se": [[14.459, 14.764, 10.421], [12.946, 2.947, 2.422], [12.016, 13.366, 13.043], [9.594, 7.678, 8.316], [0.411, 6.915, 14.22], [10.085, 6.11, 12.228], [4.039, 14.991, 14.051], [13.282, 9.061, 7.766], [10.983, 1.194, 4.88], [12.856, 8.187, 11.157], [4.467, 4.821, 10.951]], "Te": [[10.569, 11.438, 9.708], [4.227, 8.578, 9.777], [13.458, 4.634, 13.466], [14.665, 1.627, 8.478], [7.595, 2.852, 10.342], [11.824, 13.709, 1.898], [8.16, 13.297, 12.963], [10.4, 6.242, 1.446], [8.988, 4.259, 2.811], [3.75, 8.612, 5.165], [7.725, 9.158, 11.686], [8.648, 14.662, 7.09], [8.989, 10.554, 0.603], [7.311, 4.292, 14.075], [10.618, 1.163, 8.233], [14.453, 1.376, 14.509], [1.446, 8.683, 2.456], [4.905, 14.272, 5.908], [1.83, 10.989, 6.283], [10.196, 11.882, 6.574], [6.94, 10.737, 7.59], [12.627, 9.523, 0.216], [3.805, 5.492, 1.223], [7.896, 8.216, 1.639], [3.299, 1.485, 6.195], [5.46, 1.815, 2.232], [14.211, 11.521, 11.6], [7.679, 13.108, 3.141], [5.424, 14.929, 9.975], [5.21, 7.353, 13.888], [13.463, 12.91, 7.83], [0.959, 6.134, 9.048], [13.453, 10.707, 3.973], [0.237, 14.543, 4.412], [7.882, 13.578, 9.663], [12.921, 6.623, 3.153], [12.17, 4.221, 9.471], [4.18, 11.451, 13.362], [2.496, 1.944, 10.797], [7.313, 6.412, 8.007], [9.146, 1.928, 1.226], [7.189, 2.711, 6.129], [0.524, 12.636, 0.378], [7.48, 9.035, 5.445], [5.304, 6.7, 3.593], [10.004, 10.024, 4.536], [10.671, 1.809, 12.145], [3.322, 13.005, 9.626], [2.608, 3.571, 14.344], [0.485, 7.182, 4.747], [3.968, 5.252, 7.166], [14.618, 3.443, 5.967], [10.897, 5.224, 5.641], [5.302, 9.587, 1.678], [1.357, 10.121, 10.474], [3.733, 12.94, 2.163], [2.053, 4.21, 3.125], [1.869, 9.101, 14.313]]}}, "run_times": ["melt and quench on a learned NEP in LAMMPS, and an anneal on PET-MAD-S 1.6, 6 runs (98 to 102 atoms): 694 to 1,109 s each on 4 vCPUs (AMD EPYC, Intel Xeon).", "r²SCAN+rVV10 relaxation in VASP, 6 runs (98 to 102 atoms): 505 to 1,825 s each on 16 vCPUs (AMD EPYC, Intel Xeon).", "r²SCAN response to a field in VASP, 3 runs (98 to 102 atoms): 2,154 to 6,569 s each on 16 vCPUs (AMD EPYC).", "r²SCAN+rVV10 force constants in VASP, 3 runs (98 to 102 atoms): 633 to 697 s each on 16 vCPUs (AMD EPYC).", "r²SCAN+rVV10 elastic constants in VASP, 6 runs (98 to 102 atoms): 862 to 1,360 s each on 16 vCPUs (AMD EPYC, Intel Xeon).", "HSE06 levels in VASP, 4 runs (98 to 102 atoms): 172 to 281 s each on 16 vCPUs (AMD EPYC).", "r²SCAN optical spectrum in VASP, 4 runs (98 to 102 atoms): 492 to 925 s each on 16 vCPUs (AMD EPYC).", "r²SCAN response to a field in VASP, with no result: 92 s on 16 vCPUs (AMD EPYC)."]}